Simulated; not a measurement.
{"formula": "LiAgBr2", "space_group": "P-4m2", "property": "effective masses", "method": {"name": "r²SCAN+rVV10 without spin–orbit coupling or phonons, as the bare bands' conductivity masses, averaged over each edge's carriers at 300 K", "program": "The DFT code and BoltzTraP2 26.3.1", "known_error": "In our tests against HSE06 with spin–orbit coupling, r²SCAN's mean masses were 8% off for the electrons of 12 semiconductors and 13% off for the holes of nine, which were mostly too light."}, "notes": ["A carrier's mass is the harmonic mean over directions.", "The distance to the next band is the least at one k-point, among the states within 0.1 eV of the edge.", "Spin–orbit coupling splits a degenerate valence top, and can make the holes' density-of-states mass lighter.", "The remaining notes are on the crystal's structure and ground state.", "r²SCAN+rVV10 puts Cu's and Ag's filled d levels too high, so such a compound's gap is typically 1 to 2 eV too narrow, and can close."], "values": {"electron_mass_mₑ": 0.34, "electron_density_of_states_mass_mₑ": 0.33, "effective_density_of_conduction_states_at_300_K_per_cm3": 4.8e+18, "conduction_bottom_at": "Γ", "distance_to_the_next_conduction_band_eV": 2.27, "hole_mass_mₑ": 2.0, "hole_masses_by_direction_mₑ": {"in the ab plane": 1.8, "along c": 2.5}, "hole_density_of_states_mass_mₑ": 3.1, "effective_density_of_valence_states_at_300_K_per_cm3": 1.4e+20, "valence_top_at": "Γ", "distance_to_the_next_valence_band_eV": 0.0}, "structure": {"cell": {"a": 4.237, "c": 5.995}, "sites": [["Li", "1a", 0, 0, 0], ["Ag", "1c", 0.5, 0.5, 0.5], ["Br", "2g", 0, 0.5, 0.2254]], "relaxed_in": "r²SCAN+rVV10", "starting_structure": "a calculated one from the Open Quantum Materials Database"}, "ground_state": {"method": "r²SCAN+rVV10", "program": "dft", "energy_above_hull_meV_per_atom": 48, "magnetic_order": "none"}, "notes_on_the_results": {"notes": ["Two bands meet at the valence top, to within 5 meV."]}, "run_times": {"this_property": ["r²SCAN+rVV10 single point with band energies, 6 runs (4 atoms, 96 k-points): from 5 s (bands at 29 k-points) to 15 s (bands at 320 k-points) on 4 vCPUs (Intel Xeon), summing to 55 s.", "BoltzTraP2, band interpolation and Boltzmann transport (4 atoms, 4 bands, 488 irreducible k-points): 23 s on 4 vCPUs (AMD EPYC).", "Together these used 5.2 vCPU-minutes."]}}